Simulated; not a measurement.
{"formula": "Ta4AlC3", "space_group": "P6_3/mmc", "property": "the phonon spectrum, its stability, and the vibrational entropy and zero-point energy", "method": {"name": "harmonic phonons, starting from the crystal as relaxed in r²SCAN", "program": "dft", "settings": {"functional": "r2SCAN"}, "run_in": "r²SCAN", "by_quantity": ["standard entropy: r²SCAN, harmonic, at 298 K", "heat capacity: r²SCAN, harmonic, at constant volume, at 298 K", "highest phonon at Γ without LO–TO splitting: r²SCAN, harmonic"], "in_general": "Force constants come from frozen waves, after relaxing the crystal again if the functional is another, and the LO–TO splitting from Born charges. Anharmonicity is left out, so a structure that heat keeps stable can have imaginary modes. Soft modes depend strongly on the cell, and therefore on the functional. Nine in ten simple crystals' entropies lie within 6% of measured ones (76 tests; CRC Handbook; Robie and Hemingway, 1995). The DFT code gives the forces and Born charges. Our own scripts find the force constants and frequencies at the calculated wavevectors. phonopy interpolates between them, and the scripts sum over its modes.", "caveats": ["Two forms have this group. This is α, of the Ti₄AlN₃ type, and β is calculated apart."]}, "notes": ["Dispersion: every mode's frequency in cm⁻¹ along three lines from Γ, in the reciprocal axes of the conventional cell, up to the wave that doubles the primitive cell. A point with * is interpolated."], "structure": {"cell": {"a": 3.125, "c": 24.168}, "sites": [["Ta", "4e", 0, 0, 0.1574], ["Ta", "4f", "1/3", "2/3", 0.0553], ["Al", "2c", "1/3", "2/3", 0.25], ["C", "2a", 0, 0, 0], ["C", "4f", "1/3", "2/3", 0.6079]], "relaxed_in": "r²SCAN", "starting_structure": "a measured one from the Crystallography Open Database"}, "values": {"has_no_imaginary_phonon_by_r²SCAN": true, "lowest_optical_phonon_at_Γ_(negative_if_imaginary)_by_r²SCAN_in_cm⁻¹": 41, "highest_phonon_at_Γ_without_the_LO_shift_by_r²SCAN_in_cm⁻¹": 680, "lowest_phonon_among_the_waves_that_double_the_cell_(negative_if_imaginary)_by_r²SCAN_in_cm⁻¹": 25, "most_imaginary_phonon_(negative_or_0_if_there_is_none)_by_r²SCAN_in_cm⁻¹": 0, "top_of_the_phonon_spectrum_by_r²SCAN_in_cm⁻¹": 691, "mean_phonon_frequency_by_r²SCAN_in_cm⁻¹": 343, "ratio_of_the_lowest_phonon_gap's_upper_edge_to_its_lower_(1_if_there_is_no_gap)_by_r²SCAN": 1.32, "zero-point_energy_by_r²SCAN_in_meV_per_atom": 63.8, "vibrational_entropy_at_298_K_by_r²SCAN_in_J/(K·mol_of_atoms)": 22.1, "harmonic_heat_capacity_at_298_K_by_r²SCAN_in_J/(K·mol_of_atoms)": 19.2}, "notes_on_the_results": {"notes": ["Harmonic phonons with r²SCAN, by frozen waves at 8 distinct wavevectors, interpolated by phonopy from a superlattice that is at least 12 Å across. The softest waves were calculated again with more k-points. The electrons are smeared by 0.15 eV, which weakens any anomaly that comes from the Fermi surface.", "Stability: no mode is imaginary at the wavevectors that were calculated, and the interpolation finds none between them, though it can miss a weak instability to a uniform strain.", "At Γ the optical modes are at 41 (×2), 60, 65 (×2), 81 (×2), 101, 116 (×2), 121 (×2), 124 (×2), 126 (×2), 130, 176, 180 (×4), 188, 205, 212, 339, 340, 548 (×2), 548 (×2), 599, 600, 642, 642, 646 (×2), 647 (×2), 649 (×2), 649 (×2), 677 and 680 cm⁻¹. The whole spectrum's top is 691 cm⁻¹.", "On the zone's boundary, where a wave doubles the cell, the lowest mode at each point is 25 cm⁻¹ at A, 121 cm⁻¹ at M and 121 cm⁻¹ at L. The softest has 93% of its kinetic energy on Ta, and moves the atoms mostly perpendicular to c.", "Branches, with each element's share of their kinetic energy: 28 from 0 to 255 cm⁻¹ (85% Ta, 15% Al); 2 from 338 to 341 cm⁻¹ (96% Al); 18 from 547 to 691 cm⁻¹ (99% C). The widest gap between them spans 206 cm⁻¹. The lowest gap runs from 255 to 338 cm⁻¹, and the frequency of its upper edge is 1.32 times that of its lower edge.", "The mean frequency is 343 cm⁻¹. By element it is 154 for Ta, 244 for Al and 628 for C. At 298 K the root-mean-square displacement along one axis, averaged over all directions, is 0.048 Å for Ta, 0.082 Å for Al and 0.057 Å for C.", "The zero-point energy is 63.8 meV per atom, and the vibrational free energy, with it, is 32 meV per atom at 298 K, −63 at 600 K and −244 at 1000 K. At 298 K the entropy is 22.1 and the heat capacity at constant volume 19.2 J/(K·mol of atoms), which is 77% of 3R. These leave out anharmonicity, thermal expansion and the electrons' part.", "Along (ζ, 0, 0), ζ = 0: 0 (×3), 41 (×2), 60, 65 (×2), 81 (×2), 101, 116 (×2), 121 (×2), 124 (×2), 126 (×2), 130, 176, 180 (×4), 188, 205, 212, 339, 340, 548 (×4), 599, 600, 642, 642, 646 (×2), 647 (×2), 649 (×2), 649 (×2), 677, 680; ζ = 1/4: 92, 98, 101, 103, 104, 109, 110, 118, 124, 127, 135, 136, 138, 139, 144, 147, 158, 159, 160, 164, 177, 181, 181, 183, 186, 190, 231, 232, 338, 339, 564, 564, 594, 595, 601, 602, 629, 629, 642, 645, 651, 651, 653, 653, 667, 667, 687, 687; ζ = 1/2: 121, 121, 121, 122, 127, 133, 134, 138, 142, 143, 147, 147, 149, 151, 159, 164, 180, 180, 180, 180, 183, 183, 191, 192, 195, 195, 254, 255, 340, 341, 581, 581, 611, 612, 615, 617, 634, 634, 643, 643, 657, 658, 660, 661, 662, 663, 689, 691.", "Along (ζ, ζ, 0), ζ = 0: as above; ζ = 1/3*: 119, 120, 130 (×2), 133 (×2), 151, 156, 159 (×2), 162 (×2), 167, 170, 170 (×2), 174 (×2), 179 (×2), 184 (×2), 186 (×2), 227 (×2), 234, 235, 338 (×2), 602, 604, 608 (×2), 609 (×2), 615 (×2), 619 (×2), 664, 665 (×2), 667, 668 (×2), 680, 682; ζ = 1/2: 121, 121, 121, 122, 127, 133, 134, 138, 142, 143, 147, 147, 149, 151, 159, 164, 180, 180, 180, 180, 183, 183, 191, 192, 195, 195, 254, 255, 340, 341, 581, 581, 611, 612, 615, 617, 634, 634, 643, 643, 657, 658, 660, 661, 662, 663, 689, 691.", "Along (0, 0, ζ), ζ = 0: as above; ζ = 1/4*: 13 (×2), 19, 36 (×2), 53, 69 (×2), 79 (×2), 107, 117 (×2), 120 (×2), 125 (×2), 126 (×2), 127, 178, 180 (×4), 187, 207, 212, 339, 340, 548 (×4), 599, 599, 642, 642, 646 (×2), 647 (×2), 649 (×2), 649 (×2), 677, 679; ζ = 1/2: 25 (×4), 37 (×2), 75 (×4), 118 (×2), 118 (×4), 125 (×4), 180 (×4), 183 (×2), 210 (×2), 339 (×2), 547 (×4), 599 (×2), 642 (×2), 647 (×4), 649 (×4), 679 (×2)."]}, "run_times": {"this_calculation": ["r²SCAN single point (16 atoms, 512 k-points): 28 s on 4 vCPUs (Intel Xeon).", "r²SCAN single point, 65 runs: from 8 s (16 atoms, 1,728 k-points) to 9.4 min (64 atoms, 128 k-points) on 16 vCPUs, summing to 3.2 h.", "phonopy, phonon spectrum and thermal properties from given force constants (16 atoms): 2 s on 4 vCPUs (AMD EPYC).", "phonopy, phonon dispersion from given force constants (16 atoms): 2 s on 4 vCPUs (AMD EPYC).", "Together these used 51 vCPU-hours."]}}